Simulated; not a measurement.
{"material": "amorphous Sc₀.₉Ta₀.₁O₁.₆ on InGaAs₂", "family": "amorphous insulators on silicon, germanium and other cubic channels", "design": {"channel": "InGaAs2", "host": "Sc", "guest": "Ta", "share": 0.1, "nitrogen": 0}, "what": "one periodic stack of amorphous Sc₀.₉Ta₀.₁O₁.₆ and InGaAs₂(001), with two interfaces", "formula": "Ga24In24Sc50Ta6As40O102", "method": "A stack is periodic, with two abrupt interfaces on InGaAs₂(001), and has no native oxide, interlayer, hydrogen or fixed charge. Both of the channel's faces end in Ga and In. The insulator has just enough extra anions to take the electrons of the faces' cut bonds. The channel is an unstrained, ordered cell of eight atoms, and not a random alloy. The insulator was melted and quenched between the faces by the learned potential PET-MAD, with every mass set to 25 u, under restraints that keep the channel whole, its back bonds free of anions, the anions apart and the film unpolarised. Then r²SCAN relaxed it for up to about eight steps at one k-point, with the channel's inner planes held, and lined up the two sides by the potentials at their atoms. The insulator's edges are medians over 6 cells of the glass alone, which PET-MAD quenched and r²SCAN relaxed. They are from PBE0 with 1/ε∞ of exact exchange, in one snapshot of PET-MAD's zero-point and 300 K vibrations. The channel's edges are HSE06's at r²SCAN's lattice, with the valence edge raised as spin–orbit coupling raises r²SCAN's. The code is our DFT code, but for the channel's lattice and spin–orbit shift and the glass's ε∞, which are VASP's.", "check_against_measurements": {"summary": "This method failed its check, against internal photoemission from one group on 12 channels and photoemission from seven groups on silicon. Between channels, a change in the insulator's conduction edge over the channel's valence edge was 0.68 eV off (root mean square), where 0.5 was allowed and predicting no change gives 0.70. A change of insulator was 0.69 eV off for electrons, against 0.64, and 0.87 for holes, against 0.92. Without silica, both were about twice as far off as predicting no change. Against internal photoemission, the conduction edges of insulators other than silica lay 0.5 eV too low on silicon, on average, and 0.5 eV too high on germanium. Barriers for holes were 0.7 eV too high on average, and Al₂O₃'s and HfO₂'s on silicon 0.9 to 2.3 eV too high. Nine of the alloy channels weren't compared, SiGe among them. The channel's gap, which the barrier for electrons subtracts, is unchecked, as are the density, the permittivity and the bonds.", "properties": {}}, "caveats": ["The potential feels no long-range field, and it sets where the ions near the interface end up, and so the interface's dipole. Melting eight pairs again in r²SCAN moved their mean barriers by up to 0.7 eV, and the standard errors leave that out.", "A stack has a gap if r²SCAN gives it over 0.3 eV at its one k-point. The others are averaged in, and the mean is unsound if they are the majority.", "By our own rule, a cell is partly crystallised if its cations' strongest Bragg peak is over half a perfect crystal's. Glassy ones have 0.15 to 0.4 of it, and some lie between.", "The hybrid's gaps of these glasses can miss those of real films by about 2 eV either way. Silica's is 9.9 eV against a measured 8.9 (Afanas'ev and Stesmans, 2000)."], "this_stack": {"electron_barrier_ev": 2.175, "hole_barrier_ev": 3.057, "r2scan_gap_at_one_k_point_ev": 1.351}, "mean_of_all_stacks": {"electron_barrier_ev": 2.668, "hole_barrier_ev": 2.565, "percent_with_a_gap": 100.0}, "partly_crystallised": false, "strongest_bragg_peak_of_the_cations": 0.244, "mean_atom_of_the_channel_faces": {"bonds_to_insulator_anions": 2.25, "bonds_to_insulator_cations": 0.188, "bonds_along_the_face": 0.0, "share_with_under_four_bonds": 0.0}, "largest_force_left_ev_angstrom": 0.051, "quench_ps": 13.8, "structure_from_learned_potential": {"lattice_angstrom": [[11.782, 0.0, 0.0], [0.0, 11.782, 0.0], [0.0, 0.0, 32.324]], "sites_fractional": [["Ga", 0.0121, 0.0294, 0.4496], ["In", 0.2503, 0.2355, 0.4455], ["Ga", 0.0163, 0.5309, 0.4584], ["In", 0.2366, 0.7584, 0.4586], ["Ga", 0.484, 0.9746, 0.4577], ["In", 0.8068, 0.3102, 0.4698], ["Ga", 0.4965, 0.5021, 0.4544], ["In", 0.6951, 0.7369, 0.4711], ["As", 0.1191, 0.3866, 0.4109], ["As", 0.3995, 0.1172, 0.4081], ["As", 0.1069, 0.877, 0.4088], ["As", 0.3761, 0.6309, 0.4111], ["As", 0.6228, 0.3715, 0.4163], ["As", 0.8784, 0.1501, 0.4125], ["As", 0.6177, 0.8724, 0.4129], ["As", 0.8731, 0.6394, 0.4187], ["Ga", 0.0025, 0.2562, 0.3647], ["In", 0.2504, 0.9981, 0.3646], ["Ga", 0.9924, 0.7493, 0.366], ["In", 0.2539, 0.5036, 0.3638], ["Ga", 0.5096, 0.2546, 0.3655], ["In", 0.7534, 0.0058, 0.367], ["Ga", 0.498, 0.7491, 0.3657], ["In", 0.7503, 0.5029, 0.3682], ["As", 0.1151, 0.125, 0.3189], ["As", 0.385, 0.375, 0.3189], ["As", 0.1151, 0.625, 0.3189], ["As", 0.385, 0.875, 0.3189], ["As", 0.6151, 0.125, 0.3189], ["As", 0.885, 0.375, 0.3189], ["As", 0.6151, 0.625, 0.3189], ["As", 0.885, 0.875, 0.3189], ["Ga", 0.0, 0.0, 0.2734], ["In", 0.25, 0.25, 0.2734], ["Ga", 0.0, 0.5, 0.2734], ["In", 0.25, 0.75, 0.2734], ["Ga", 0.5, 0.0, 0.2734], ["In", 0.75, 0.25, 0.2734], ["Ga", 0.5, 0.5, 0.2734], ["In", 0.75, 0.75, 0.2734], ["As", 0.1151, 0.375, 0.2278], ["As", 0.385, 0.125, 0.2278], ["As", 0.1151, 0.875, 0.2278], ["As", 0.385, 0.625, 0.2278], ["As", 0.6151, 0.375, 0.2278], ["As", 0.885, 0.125, 0.2278], ["As", 0.6151, 0.875, 0.2278], ["As", 0.885, 0.625, 0.2278], ["Ga", 0.0, 0.25, 0.1822], ["In", 0.25, 0.0, 0.1822], ["Ga", 0.0, 0.75, 0.1822], ["In", 0.25, 0.5, 0.1822], ["Ga", 0.5, 0.25, 0.1822], ["In", 0.75, 0.0, 0.1822], ["Ga", 0.5, 0.75, 0.1822], ["In", 0.75, 0.5, 0.1822], ["As", 0.1151, 0.125, 0.1367], ["As", 0.385, 0.375, 0.1367], ["As", 0.1151, 0.625, 0.1367], ["As", 0.385, 0.875, 0.1367], ["As", 0.6151, 0.125, 0.1367], ["As", 0.885, 0.375, 0.1367], ["As", 0.6151, 0.625, 0.1367], ["As", 0.885, 0.875, 0.1367], ["Ga", 0.0023, 0.9985, 0.0898], ["In", 0.2512, 0.2471, 0.0912], ["Ga", 0.9981, 0.4999, 0.0916], ["In", 0.2437, 0.7556, 0.0897], ["Ga", 0.4979, 0.007, 0.0908], ["In", 0.7475, 0.2502, 0.0873], ["Ga", 0.507, 0.501, 0.0891], ["In", 0.7442, 0.7504, 0.0903], ["As", 0.1105, 0.3695, 0.048], ["As", 0.3781, 0.1282, 0.0393], ["As", 0.1148, 0.8807, 0.0378], ["As", 0.3942, 0.6389, 0.049], ["As", 0.6141, 0.3728, 0.0353], ["As", 0.8868, 0.1182, 0.0442], ["As", 0.6092, 0.8842, 0.0473], ["As", 0.8735, 0.6131, 0.0449], ["Ga", 0.0029, 0.2428, 0.9997], ["In", 0.2427, 0.0199, 0.987], ["Ga", 0.9722, 0.7553, 0.0033], ["In", 0.2732, 0.4853, 0.0166], ["Ga", 0.4647, 0.2686, 0.9908], ["In", 0.7642, 0.9757, 0.0003], ["Ga", 0.4735, 0.7906, 0.0007], ["In", 0.772, 0.4749, 0.9877], ["Sc", 0.8967, 0.0896, 0.7044], ["O", 0.72, 0.3198, 0.9164], ["O", 0.7057, 0.3664, 0.6143], ["O", 0.4601, 0.6872, 0.7266], ["O", 0.5736, 0.6122, 0.4871], ["O", 0.2669, 0.3888, 0.6822], ["O", 0.0596, 0.4395, 0.9057], ["O", 0.8081, 0.2242, 0.6791], ["O", 0.7195, 0.0933, 0.8676], ["Sc", 0.9027, 0.342, 0.9103], ["Sc", 0.1914, 0.1004, 0.527], ["Sc", 0.7903, 0.7571, 0.8346], ["O", 0.9268, 0.9361, 0.7399], ["O", 0.3235, 0.532, 0.5783], ["Ta", 0.1777, 0.6103, 0.5482], ["O", 0.2617, 0.8519, 0.8542], ["Sc", 0.4659, 0.0611, 0.7631], ["O", 0.9441, 0.4244, 0.4904], ["O", 0.52, 0.0506, 0.599], ["O", 0.2529, 0.7985, 0.5911], ["O", 0.38, 0.8701, 0.4755], ["O", 0.6826, 0.0743, 0.9598], ["O", 0.3001, 0.6806, 0.659], ["O", 0.6121, 0.4087, 0.8206], ["O", 0.5344, 0.4862, 0.7399], ["O", 0.9052, 0.4976, 0.6621], ["O", 0.7544, 0.1004, 0.7433], ["Sc", 0.3085, 0.3631, 0.5414], ["Sc", 0.9466, 0.5918, 0.6082], ["O", 0.3718, 0.3903, 0.9761], ["O", 0.8446, 0.4231, 0.8577], ["O", 0.3209, 0.2194, 0.5075], ["O", 0.9237, 0.1961, 0.5902], ["Sc", 0.6494, 0.1837, 0.7043], ["Sc", 0.1995, 0.4002, 0.8547], ["O", 0.1358, 0.1117, 0.4687], ["O", 0.2644, 0.0418, 0.9194], ["O", 0.4068, 0.458, 0.5011], ["O", 0.2369, 0.6829, 0.7478], ["O", 0.3858, 0.3366, 0.8593], ["Sc", 0.3301, 0.7916, 0.7076], ["O", 0.5859, 0.9498, 0.7946], ["O", 0.9224, 0.7396, 0.8724], ["Sc", 0.3347, 0.8634, 0.5358], ["O", 0.7077, 0.8684, 0.6141], ["O", 0.6913, 0.8067, 0.5307], ["O", 0.7536, 0.5724, 0.9287], ["O", 0.1968, 0.5889, 0.9738], ["O", 0.9068, 0.3511, 0.9734], ["O", 0.7805, 0.9618, 0.6785], ["Sc", 0.3722, 0.9055, 0.9075], ["O", 0.9188, 0.4343, 0.5819], ["Sc", 0.5375, 0.3703, 0.6172], ["Sc", 0.2872, 0.5173, 0.6405], ["O", 0.7161, 0.3635, 0.5188], ["Sc", 0.8384, 0.7239, 0.926], ["Sc", 0.6153, 0.8871, 0.6715], ["O", 0.7975, 0.6263, 0.5854], ["O", 0.4312, 0.2937, 0.5774], ["O", 0.2512, 0.5541, 0.8166], ["Sc", 0.6714, 0.5129, 0.7752], ["Sc", 0.6843, 0.4424, 0.878], ["O", 0.2007, 0.2292, 0.873], ["Sc", 0.5701, 0.5997, 0.6906], ["O", 0.6737, 0.6704, 0.8002], ["O", 0.7436, 0.0771, 0.5474], ["O", 0.355, 0.3943, 0.7665], ["Sc", 0.3648, 0.1645, 0.8757], ["O", 0.4761, 0.2401, 0.9309], ["Sc", 0.7546, 0.941, 0.757], ["Sc", 0.459, 0.5957, 0.5355], ["O", 0.3729, 0.8817, 0.9709], ["Ta", 0.8921, 0.5359, 0.7185], ["Ta", 0.1141, 0.5788, 0.9271], ["O", 0.581, 0.544, 0.5756], ["O", 0.6506, 0.8257, 0.727], ["O", 0.4206, 0.1454, 0.8153], ["Sc", 0.8706, 0.3228, 0.6334], ["Ta", 0.8725, 0.9009, 0.6338], ["O", 0.0898, 0.7641, 0.8015], ["Sc", 0.0324, 0.8702, 0.5383], ["O", 0.8005, 0.9165, 0.819], ["O", 0.4662, 0.482, 0.6593], ["O", 0.8574, 0.8359, 0.9741], ["Sc", 0.4329, 0.079, 0.6528], ["O", 0.113, 0.6284, 0.4887], ["Sc", 0.4699, 0.3134, 0.8024], ["Sc", 0.0484, 0.8281, 0.7423], ["O", 0.043, 0.4556, 0.7313], ["O", 0.529, 0.2338, 0.7477], ["O", 0.1764, 0.9426, 0.7567], ["Sc", 0.1455, 0.7552, 0.6335], ["Sc", 0.3717, 0.5738, 0.769], ["O", 0.1648, 0.8667, 0.6854], ["Sc", 0.888, 0.0835, 0.848], ["Sc", 0.412, 0.4132, 0.9149], ["Sc", 0.4314, 0.3586, 0.7096], ["O", 0.959, 0.7664, 0.6428], ["O", 0.0988, 0.151, 0.9679], ["O", 0.0824, 0.1481, 0.7164], ["O", 0.2284, 0.0834, 0.6484], ["Sc", 0.6323, 0.9594, 0.8549], ["O", 0.7343, 0.5811, 0.7137], ["O", 0.431, 0.7446, 0.8979], ["O", 0.9425, 0.9751, 0.4989], ["O", 0.3326, 0.0944, 0.7193], ["O", 0.8314, 0.4447, 0.7635], ["O", 0.5786, 0.7151, 0.9707], ["O", 0.1524, 0.2434, 0.5644], ["Sc", 0.6549, 0.7119, 0.5854], ["O", 0.0301, 0.9883, 0.8701], ["O", 0.9888, 0.6619, 0.9525], ["O", 0.1489, 0.456, 0.5373], ["O", 0.1324, 0.5823, 0.6166], ["O", 0.0659, 0.035, 0.5641], ["O", 0.1538, 0.6961, 0.8903], ["O", 0.303, 0.6828, 0.5203], ["Sc", 0.6381, 0.1668, 0.9169], ["O", 0.5075, 0.2507, 0.664], ["Sc", 0.1042, 0.12, 0.9047], ["Sc", 0.6339, 0.9538, 0.5564], ["O", 0.5334, 0.0249, 0.5102], ["Sc", 0.4097, 0.7705, 0.6204], ["O", 0.9764, 0.0197, 0.6497], ["O", 0.4911, 0.0144, 0.8864], ["O", 0.42, 0.8939, 0.6622], ["Sc", 0.1094, 0.5793, 0.7809], ["O", 0.9201, 0.1953, 0.8066], ["O", 0.9307, 0.2078, 0.5092], ["Ta", 0.8987, 0.0875, 0.5455], ["O", 0.3222, 0.0268, 0.5547], ["O", 0.556, 0.0421, 0.6959], ["O", 0.0419, 0.2895, 0.6503], ["O", 0.4829, 0.775, 0.5649], ["O", 0.4101, 0.7054, 0.8091], ["O", 0.0468, 0.7054, 0.564], ["O", 0.2719, 0.5112, 0.8985], ["Sc", 0.0732, 0.8276, 0.8596], ["Sc", 0.5784, 0.6765, 0.9147], ["O", 0.9675, 0.6644, 0.7397], ["O", 0.0687, 0.4392, 0.8157], ["O", 0.3964, 0.8901, 0.757], ["Sc", 0.5373, 0.7876, 0.773], ["Sc", 0.0102, 0.3422, 0.5419], ["Sc", 0.087, 0.1504, 0.6146], ["Sc", 0.4478, 0.1341, 0.5485], ["Sc", 0.7389, 0.4636, 0.564], ["Sc", 0.1188, 0.3264, 0.7009], ["O", 0.5679, 0.7189, 0.6449], ["O", 0.5358, 0.5148, 0.9002], ["O", 0.9484, 0.1919, 0.894], ["O", 0.6943, 0.7905, 0.8847], ["Sc", 0.9213, 0.358, 0.8082], ["O", 0.1758, 0.8804, 0.5108], ["Ta", 0.192, 0.0363, 0.7045], ["Sc", 0.268, 0.8283, 0.7939], ["Sc", 0.3158, 0.6648, 0.8638], ["O", 0.894, 0.925, 0.5769]]}, "structure_after_r2scan": {"lattice_angstrom": [[11.782, 0.0, 0.0], [0.0, 11.782, 0.0], [0.0, 0.0, 32.324]], "sites_fractional": [["Ga", 0.0123, 0.0237, 0.4501], ["In", 0.2496, 0.2297, 0.4459], ["Ga", 0.0219, 0.526, 0.4587], ["In", 0.239, 0.7544, 0.4583], ["Ga", 0.4843, 0.9697, 0.4574], ["In", 0.8147, 0.3037, 0.4701], ["Ga", 0.5003, 0.4994, 0.4522], ["In", 0.7015, 0.7313, 0.4701], ["As", 0.1216, 0.3833, 0.4111], ["As", 0.4008, 0.1158, 0.4082], ["As", 0.1073, 0.8731, 0.4091], ["As", 0.3783, 0.6295, 0.4106], ["As", 0.6245, 0.364, 0.4163], ["As", 0.881, 0.1476, 0.4127], ["As", 0.6192, 0.8684, 0.4128], ["As", 0.8763, 0.6361, 0.4192], ["Ga", 0.0031, 0.2556, 0.3648], ["In", 0.2497, 0.9971, 0.3652], ["Ga", 0.9925, 0.7478, 0.3659], ["In", 0.2543, 0.5032, 0.3637], ["Ga", 0.5087, 0.2547, 0.3652], ["In", 0.7524, 0.0048, 0.3675], ["Ga", 0.4985, 0.7487, 0.3655], ["In", 0.7488, 0.5002, 0.3687], ["As", 0.1151, 0.125, 0.3189], ["As", 0.385, 0.375, 0.3189], ["As", 0.1151, 0.625, 0.3189], ["As", 0.385, 0.875, 0.3189], ["As", 0.6151, 0.125, 0.3189], ["As", 0.885, 0.375, 0.3189], ["As", 0.6151, 0.625, 0.3189], ["As", 0.885, 0.875, 0.3189], ["Ga", 0.0, 0.0, 0.2734], ["In", 0.25, 0.25, 0.2734], ["Ga", 0.0, 0.5, 0.2734], ["In", 0.25, 0.75, 0.2734], ["Ga", 0.5, 0.0, 0.2734], ["In", 0.75, 0.25, 0.2734], ["Ga", 0.5, 0.5, 0.2734], ["In", 0.75, 0.75, 0.2734], ["As", 0.1151, 0.375, 0.2278], ["As", 0.385, 0.125, 0.2278], ["As", 0.1151, 0.875, 0.2278], ["As", 0.385, 0.625, 0.2278], ["As", 0.6151, 0.375, 0.2278], ["As", 0.885, 0.125, 0.2278], ["As", 0.6151, 0.875, 0.2278], ["As", 0.885, 0.625, 0.2278], ["Ga", 0.0, 0.25, 0.1822], ["In", 0.25, 0.0, 0.1822], ["Ga", 0.0, 0.75, 0.1822], ["In", 0.25, 0.5, 0.1822], ["Ga", 0.5, 0.25, 0.1822], ["In", 0.75, 0.0, 0.1822], ["Ga", 0.5, 0.75, 0.1822], ["In", 0.75, 0.5, 0.1822], ["As", 0.1151, 0.125, 0.1367], ["As", 0.385, 0.375, 0.1367], ["As", 0.1151, 0.625, 0.1367], ["As", 0.385, 0.875, 0.1367], ["As", 0.6151, 0.125, 0.1367], ["As", 0.885, 0.375, 0.1367], ["As", 0.6151, 0.625, 0.1367], ["As", 0.885, 0.875, 0.1367], ["Ga", 0.0038, 0.9966, 0.0894], ["In", 0.2533, 0.2438, 0.0911], ["Ga", 0.0002, 0.4976, 0.0915], ["In", 0.2464, 0.7526, 0.0892], ["Ga", 0.4996, 0.0044, 0.0909], ["In", 0.7483, 0.2487, 0.0872], ["Ga", 0.5087, 0.4992, 0.089], ["In", 0.7471, 0.747, 0.0905], ["As", 0.1116, 0.3657, 0.048], ["As", 0.3802, 0.1222, 0.0393], ["As", 0.1152, 0.8757, 0.0371], ["As", 0.3984, 0.6369, 0.0481], ["As", 0.615, 0.3694, 0.0348], ["As", 0.8878, 0.1163, 0.0442], ["As", 0.6119, 0.8806, 0.0479], ["As", 0.8738, 0.6079, 0.0447], ["Ga", 0.0056, 0.239, 0.9995], ["In", 0.2451, 0.0128, 0.987], ["Ga", 0.9726, 0.7487, 0.003], ["In", 0.2774, 0.4792, 0.0175], ["Ga", 0.4659, 0.2608, 0.9907], ["In", 0.7674, 0.9706, 0.0009], ["Ga", 0.4797, 0.7867, 0.0001], ["In", 0.775, 0.4689, 0.9874], ["Sc", 0.8975, 0.0774, 0.7066], ["O", 0.7194, 0.3069, 0.9153], ["O", 0.7076, 0.3562, 0.6146], ["O", 0.4611, 0.6713, 0.7273], ["O", 0.5763, 0.6102, 0.4843], ["O", 0.2688, 0.3756, 0.6821], ["O", 0.0593, 0.4296, 0.9051], ["O", 0.8083, 0.2108, 0.6807], ["O", 0.7214, 0.0797, 0.8678], ["Sc", 0.901, 0.3318, 0.9098], ["Sc", 0.1896, 0.0954, 0.5279], ["Sc", 0.7906, 0.7432, 0.8349], ["O", 0.9279, 0.9227, 0.7412], ["O", 0.332, 0.5308, 0.5782], ["Ta", 0.1857, 0.6084, 0.5482], ["O", 0.2613, 0.839, 0.8546], ["Sc", 0.4651, 0.0474, 0.7642], ["O", 0.9512, 0.4185, 0.4905], ["O", 0.5178, 0.0417, 0.5993], ["O", 0.2571, 0.7764, 0.5895], ["O", 0.3793, 0.8667, 0.4751], ["O", 0.6825, 0.0642, 0.9596], ["O", 0.3033, 0.6667, 0.6593], ["O", 0.6096, 0.3962, 0.8207], ["O", 0.5387, 0.4691, 0.7388], ["O", 0.9067, 0.4847, 0.6626], ["O", 0.7527, 0.085, 0.7439], ["Sc", 0.3185, 0.3627, 0.5397], ["Sc", 0.952, 0.5765, 0.6089], ["O", 0.3728, 0.3822, 0.9766], ["O", 0.8433, 0.4118, 0.8568], ["O", 0.3198, 0.2152, 0.5079], ["O", 0.9179, 0.1754, 0.5941], ["Sc", 0.6487, 0.1689, 0.7052], ["Sc", 0.1961, 0.3894, 0.8562], ["O", 0.1352, 0.1068, 0.4692], ["O", 0.2647, 0.0324, 0.919], ["O", 0.4131, 0.4538, 0.4996], ["O", 0.2379, 0.6694, 0.7483], ["O", 0.3841, 0.3258, 0.8596], ["Sc", 0.333, 0.7773, 0.7077], ["O", 0.5846, 0.9361, 0.795], ["O", 0.9217, 0.7303, 0.8731], ["Sc", 0.3382, 0.8577, 0.5359], ["O", 0.7102, 0.8583, 0.6146], ["O", 0.6957, 0.7963, 0.5304], ["O", 0.7529, 0.5628, 0.9279], ["O", 0.1919, 0.5769, 0.9753], ["O", 0.9077, 0.3457, 0.9726], ["O", 0.7823, 0.9472, 0.6798], ["Sc", 0.3737, 0.8958, 0.9077], ["O", 0.9218, 0.4201, 0.5827], ["Sc", 0.5402, 0.3524, 0.6189], ["Sc", 0.2904, 0.5044, 0.6399], ["O", 0.7216, 0.3609, 0.5176], ["Sc", 0.8359, 0.7163, 0.9267], ["Sc", 0.6173, 0.873, 0.6718], ["O", 0.8058, 0.6156, 0.5849], ["O", 0.4347, 0.2875, 0.5768], ["O", 0.2496, 0.5427, 0.8177], ["Sc", 0.6724, 0.498, 0.7755], ["Sc", 0.6832, 0.4311, 0.878], ["O", 0.1996, 0.2193, 0.8735], ["Sc", 0.5724, 0.5855, 0.6909], ["O", 0.6729, 0.6567, 0.8005], ["O", 0.7425, 0.0628, 0.5471], ["O", 0.3558, 0.3836, 0.7667], ["Sc", 0.3629, 0.1547, 0.8766], ["O", 0.4745, 0.2295, 0.9309], ["Sc", 0.7547, 0.9255, 0.757], ["Sc", 0.4671, 0.5931, 0.5335], ["O", 0.3765, 0.8763, 0.9708], ["Ta", 0.8938, 0.5223, 0.7189], ["Ta", 0.1122, 0.5681, 0.9281], ["O", 0.5888, 0.5426, 0.5733], ["O", 0.6498, 0.8108, 0.7275], ["O", 0.4184, 0.1328, 0.8159], ["Sc", 0.8706, 0.3073, 0.6341], ["Ta", 0.8758, 0.8885, 0.635], ["O", 0.09, 0.7499, 0.8021], ["Sc", 0.0322, 0.8612, 0.5381], ["O", 0.7995, 0.9019, 0.819], ["O", 0.469, 0.4683, 0.6589], ["O", 0.8601, 0.8314, 0.9736], ["Sc", 0.432, 0.0629, 0.6533], ["O", 0.1175, 0.6239, 0.4895], ["Sc", 0.4682, 0.3003, 0.8029], ["Sc", 0.0485, 0.8138, 0.7426], ["O", 0.0432, 0.4411, 0.7318], ["O", 0.527, 0.2186, 0.7484], ["O", 0.1754, 0.9283, 0.757], ["Sc", 0.1491, 0.7411, 0.6336], ["Sc", 0.3702, 0.5625, 0.7701], ["O", 0.1689, 0.8525, 0.6857], ["Sc", 0.8891, 0.0715, 0.8477], ["Sc", 0.4107, 0.4033, 0.9153], ["Sc", 0.4318, 0.3464, 0.7099], ["O", 0.9619, 0.7544, 0.6443], ["O", 0.0989, 0.1448, 0.9678], ["O", 0.0839, 0.1357, 0.7173], ["O", 0.2288, 0.0691, 0.649], ["Sc", 0.6344, 0.9457, 0.8554], ["O", 0.7364, 0.5683, 0.7141], ["O", 0.4304, 0.734, 0.8987], ["O", 0.9426, 0.9674, 0.499], ["O", 0.3331, 0.0778, 0.7198], ["O", 0.832, 0.43, 0.7637], ["O", 0.5866, 0.7141, 0.9698], ["O", 0.1473, 0.2331, 0.5655], ["Sc", 0.6636, 0.7023, 0.5852], ["O", 0.0297, 0.9769, 0.8706], ["O", 0.986, 0.6519, 0.9527], ["O", 0.1574, 0.4517, 0.5385], ["O", 0.1361, 0.5696, 0.6178], ["O", 0.0661, 0.0247, 0.5642], ["O", 0.1537, 0.687, 0.8922], ["O", 0.3106, 0.677, 0.5185], ["Sc", 0.6361, 0.1537, 0.9164], ["O", 0.5083, 0.236, 0.6647], ["Sc", 0.1027, 0.1099, 0.9052], ["Sc", 0.6299, 0.9406, 0.5566], ["O", 0.5307, 0.0153, 0.511], ["Sc", 0.4152, 0.753, 0.62], ["O", 0.9798, 0.0059, 0.6522], ["O", 0.4936, 0.0044, 0.8865], ["O", 0.4224, 0.8779, 0.6615], ["Sc", 0.1095, 0.5664, 0.7818], ["O", 0.9196, 0.18, 0.8048], ["O", 0.9307, 0.2018, 0.5122], ["Ta", 0.8969, 0.0772, 0.5465], ["O", 0.3201, 0.0202, 0.5551], ["O", 0.5565, 0.0271, 0.6959], ["O", 0.042, 0.2768, 0.6511], ["O", 0.489, 0.7748, 0.5649], ["O", 0.4097, 0.6923, 0.8099], ["O", 0.0525, 0.6975, 0.5656], ["O", 0.2706, 0.5018, 0.8995], ["Sc", 0.0734, 0.8159, 0.8603], ["Sc", 0.5788, 0.6661, 0.9146], ["O", 0.9683, 0.6508, 0.7407], ["O", 0.0688, 0.4249, 0.8156], ["O", 0.3963, 0.875, 0.7572], ["Sc", 0.5378, 0.7735, 0.7739], ["Sc", 0.0174, 0.3377, 0.5416], ["Sc", 0.0857, 0.1371, 0.6154], ["Sc", 0.4471, 0.126, 0.5489], ["Sc", 0.7427, 0.4546, 0.5644], ["Sc", 0.1203, 0.3127, 0.7014], ["O", 0.572, 0.7046, 0.6449], ["O", 0.5351, 0.504, 0.9006], ["O", 0.949, 0.1829, 0.8924], ["O", 0.6934, 0.7794, 0.8842], ["Sc", 0.9214, 0.3427, 0.8081], ["O", 0.177, 0.8701, 0.5118], ["Ta", 0.1916, 0.022, 0.7051], ["Sc", 0.2672, 0.8147, 0.7943], ["Sc", 0.3145, 0.6538, 0.8651], ["O", 0.8977, 0.9144, 0.5784]]}, "definitions": "The barrier for holes is the channel's valence edge less the insulator's, and that for electrons is the insulator's conduction edge less the channel's. By our own rule, the glass's valence edge passes over one filled level for every 20 anions, which in oxides usually puts it 0.2 to 0.7 eV under the highest, and with nitrogen can put it further. Its conduction edge passes over up to as many empty levels that are spread over fewer than ten atoms.", "run_times": ["r²SCAN and HSE06 on the channel's crystal in our DFT code (8 atoms): 279 s on 16 vCPUs (AMD EPYC).", "melt, quench and vibrations of the glass with PET-MAD, 6 runs (104 atoms): 927 to 2,133 s each on 4 vCPUs (AMD EPYC, Intel Xeon).", "r²SCAN relaxation of the glass in our DFT code, 6 runs (104 atoms): 109 to 692 s each on 16 vCPUs (AMD EPYC, Intel Xeon).", "levels of the glass in our DFT code, once with HSE06 and twice with dielectric-dependent PBE0, 6 runs (104 atoms): 247 to 506 s each on 16 vCPUs (AMD EPYC, Intel Xeon).", "melt and quench of the insulator on the channel with PET-MAD, 10 runs (246 atoms): 811 to 1,333 s each on 16 vCPUs (AMD EPYC, Intel Xeon).", "r²SCAN relaxation of the stack in our DFT code, 10 runs (246 atoms): 301 to 502 s each on 16 vCPUs (AMD EPYC)."]}